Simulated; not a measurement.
{"formula": "BiRhO3", "space_group": "C2/m", "property": "Bader charges", "method": {"name": "r²SCAN, with Bader's analysis of the density", "program": "our DFT code", "known_error": "In our tests on over 100 crystals, our DFT code's and VASP's mean charges of an element differed by 0.01 e in the median, and by about 0.3 e at most, in perchlorates, where our DFT code's match a calculation with all the electrons."}, "notes": ["Sites are numbered by element in the order of the structure's list, and are given only where an element's atoms differ by 0.05 e or more.", "A Bader charge is not an oxidation state: in a salt it's usually smaller, and in an alloy it also counts how the atoms share the space.", "Our own script averages the atoms' charges, and gives any maximum of the density on a bond between two like atoms of a non-metal or metalloid to those atoms.", "The values leave out spin–orbit coupling."], "caution": "The crystal's structure or ground state is in some doubt; see the notes after the results.", "structure": {"cell": {"a": 10.125, "b": 4.041, "c": 6.602, "beta": 102.3}, "sites": [["Bi", "4i", 0.1123, 0, 0.3421], ["Rh", "4i", 0.3644, 0, 0.0849], ["O", "4i", 0.1583, 0, 0.9792], ["O", "4i", 0.3221, 0, 0.3766], ["O", "4i", 0.4259, 0, 0.8163]], "relaxed_in": "r²SCAN", "starting_structure": "a calculated one from the Alexandria database"}, "values": {"mean_charges_e": {"Bi": 1.87, "Rh": 1.35, "O": -1.07}, "charges_of_unlike_sites_e": {"O1": -1.0, "O2": -1.15, "O3": -1.07}, "mean_basin_volumes_Å3": {"Bi": 18.7, "Rh": 12.1, "O": 11.7}}, "ground_state": {"method": "r²SCAN", "program": "our DFT code", "energy_above_hull_meV_per_atom": 42, "magnetic_order": "none"}, "notes_on_the_results": {"notes": ["The remaining notes are on the crystal's structure and ground state.", "Another structure of this formula, one built by analogy with a form of CaRhO₃, in space group Cmcm, lies 42 meV per atom below the crystal.", "Another structure of this formula, one from the Materials Project in space group Pnma, lies 17 meV per atom below the crystal.", "In r²SCAN, a gap as narrow as this crystal's is often half the real one, or less."]}, "run_times": {"this_property": ["Our DFT code, r²SCAN single point with Bader charges (10 atoms, 300 k-points): 25 s on 4 vCPUs (Intel Xeon)."]}}